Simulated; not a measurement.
{"formula": "AgAl3As2Te2", "space_group": "P-4m2", "property": "point defect", "of": {"defect": "Tb on Ag's site"}, "method": {"name": "HSE06 supercell at one k-point, with the atoms held where r²SCAN+rVV10 left them after a search in PBEsol, and corrected for its size, with the 4f electrons of Tb held in the core, as many as Tb³⁺ has", "program": "VASP 6.6.1, with our DFT code for the band gap and the permittivities, our DFT code for the search for higher spins, and pydefect 0.10.1 for the correction", "known_error": "This sort of defect wasn't checked systematically, but donors' levels deeper than 0.1 eV were 0.3 eV from measured ones on average, and anion vacancies' 0.5 eV; any level at which the 4f shell of Tb gains or loses an electron is missing, and so is any charge that needs one."}, "notes": ["Charges from +2 to −2 were calculated, in a supercell of 64 atoms whose images lie 11.7 Å apart. There, at one mean-value k-point, away from Γ, VASP relaxed 20 defect structures with PBEsol, and then, with r²SCAN+rVV10, the best at each charge that the defect held. A relaxation stops, often at its first step in the second functional, once it is predicted to gain under 4 meV more in the first or 8 meV in the second, and that gain is counted. One that runs out of steps may have up to 50 meV left. The size correction (after Kumagai and Oba) uses a static permittivity of 9.8.", "The 4f electrons of Tb are held in the core, so any band edge, level or trapping that they would bring is left out.", "Only the nearest neighbours are listed, so longer bonds may be left out.", "The remaining notes are on the crystal's structure and ground state.", "r²SCAN+rVV10 puts Cu's and Ag's filled d levels too high, so such a compound's gap is typically 0.6 to 1.1 eV too narrow, and can close."], "caution": "Some of these results are doubtful; see the notes after them.", "structure": {"cell": {"a": 4.123, "c": 12.369}, "sites": [["Ag", "1a", 0, 0, 0], ["Al", "1d", 0, 0, 0.5], ["Al", "2f", 0.5, 0.5, 0.2775], ["As", "2g", 0, 0.5, 0.3886], ["Te", "2g", 0, 0.5, 0.8522]], "relaxed_in": "r²SCAN+rVV10", "starting_structure": "a calculated one, made by putting other elements into a structure from the Materials Project or the Crystallography Open Database and relaxing it with the learned potential PET-OMat"}, "values": {"host_band_gap_eV": 1.53, "stable_charges": [2, 1, 0], "further_charges_may_be_stable": true, "transition_levels": [{"charges": "+2/+1", "above_valence_band_eV": 0.98, "below_conduction_band_eV": 0.55}, {"charges": "+1/0", "above_valence_band_eV": null, "below_conduction_band_eV": null}]}, "ground_state": {"method": "r²SCAN+rVV10", "program": "our DFT code", "energy_above_hull_meV_per_atom": 32, "magnetic_order": "none"}, "notes_on_the_results": {"notes": ["VASP then ran HSE06 on four of the defect's structures and on the perfect cell, with the atoms held. Those are the states that were stable in r²SCAN or might become so, and the hybrid hasn't tested any other charge. The valence-band top is the perfect cell's highest level, moved by r²SCAN's step from its k-point to the true top, and the gap of 1.5 eV is HSE06's by our DFT code. These values leave out spin–orbit coupling, which narrows the ground state's gap by 0.03 eV.", "As the Fermi level rises through the gap, the defect's charge goes from +2 to +1, then 0. (+2/+1) lies 0.98 eV above the valence-band top and 0.55 eV below the conduction-band bottom. (+1/0) isn't settled: at a charge of 0, a further electron may well be held like the one before it, but this method can't show by how much. It isn't known whether the defect can turn negative.", "Counting from the valence-band top, the study from r²SCAN+rVV10's energies, in the same gap, has (+2/+1) at 0.93 eV; (+1/0) not settled. That study's energy at a charge of +1 isn't plain r²SCAN's, whose self-interaction tends to spread a carrier. The trapped electron's energy is taken from its orbital, as calculated in the same structure without that carrier.", "At a charge of +2, it has 4 Te at 2.89 to 2.95 Å, where Ag had 4 Te at 2.76 Å, and lies 0.3 Å off the site. At a charge of +1, with one unpaired electron and 78% of the atoms' spin on one Tb, it has 4 Te at 2.92 Å, where Ag had 4 Te at 2.76 Å.", "Where a closed shell's last filled and first empty orbitals lay close in energy and were at least partly localised, our DFT code relaxed it in r²SCAN+rVV10 both without spin and as a triplet. For the charge of 0, where they lay 0.09 eV apart, the triplet puts an electron into the conduction band, and so isn't counted as a state of the defect; its total energy is 0.12 eV lower than the closed shell's. With the true, wider gap the defect might hold such a triplet, so the spin at 0 is unsure in r²SCAN+rVV10. Our DFT code then ran HSE06 on both spins, each held at its own structure in r²SCAN+rVV10. In HSE06 the triplet at 0 puts a carrier into a band. At the closed shell's structure instead, the triplet puts a carrier into a band. No state with opposed spins and no net moment was sought.", "With self-interaction taken out, the study in r²SCAN traps an electron 0.60 eV from the conduction-band bottom, at a charge of +1. Methods can differ by half an eV or more on such a carrier, even on one structure.", "These further numbers aren't settled. By HSE06's own states, at +2, +1 and 0, (+1/0) lies 0.18 eV inside the conduction band. The energy of so spread an electron depends on the cell. At its one k-point, the perfect crystal's lowest empty level lies 0.30 eV above the conduction-band bottom, and the electron gains up to 0.08 eV by exchange with itself."]}, "run_times": {"this_property": ["Our DFT code, r²SCAN single point, 2 runs (8 atoms): 10 s (50 k-points) and 10 s (243 k-points) on 4 vCPUs.", "Our DFT code, r²SCAN single point with band energies, 2 runs (8 atoms, 50 k-points): 9 s (bands at 10 k-points) and 12 s (bands at 42 k-points) on 4 vCPUs (AMD EPYC).", "Our DFT code, HSE06 single point with band energies (8 atoms, 147 k-points, bands at 3 k-points): 1.8 min on 16 vCPUs (AMD EPYC).", "Our DFT code, r²SCAN single point with band energies (8 atoms, 147 k-points, bands at 4 k-points): 8 s on 4 vCPUs (AMD EPYC).", "Our DFT code, r²SCAN DFPT Γ-point phonons, permittivity and Born charges with their ground state (8 atoms, 128 k-points, 432-point k-mesh for the density and further k-points of its own for the field's response): 54 s on 16 vCPUs (AMD EPYC).", "pydefect, finite-size charge corrections, 30 runs: 2 to 6 s each on 4 vCPUs (AMD EPYC), summing to 80 s.", "Our DFT code, r²SCAN+rVV10 relaxation of a supercell's atoms, to compare its spins, 2 runs (64 atoms, 1 k-point): 2.2 min (2 steps) and 17 min (spin-polarised, 5 steps) on 4 vCPUs (Intel Xeon).", "Our DFT code, HSE06 single point of a supercell, to compare its spins, 3 runs (64 atoms, 1 k-point): from 5.5 min to 8.0 min (spin-polarised) on 4 vCPUs (Intel Xeon), summing to 20 min.", "Its runs, timed or not, include those on the perfect crystal, and the semilocal search for the defect's structures."]}}